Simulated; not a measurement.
{"formula": "Mg2P2Se6", "space_group": "R-3", "property": "point defect", "of": {"defect": "I on Se's site"}, "method": {"name": "DD-RSH-CAM supercell at one k-point, with the atoms held where r²SCAN+rVV10 left them after a search in PBEsol, and corrected for its size", "program": "VASP 6.6.1, with our DFT code for the band gap and the permittivities, and pydefect 0.10.1 for the correction", "known_error": "Seventeen donors' levels were 0.19 eV from measured ones on average, but the six deeper than 0.1 eV were 0.4 off and the worst 1.7."}, "notes": ["Charges from +1 to −1 were calculated, in a supercell of 50 atoms whose images lie 10.0 Å apart. There, at one mean-value k-point, away from Γ, VASP relaxed eight defect structures with PBEsol, and then, with r²SCAN+rVV10, the best at each charge that the defect held. A relaxation stops, often at its first step in the second functional, once it is predicted to gain under 4 meV more in the first or 8 meV in the second, and that gain is counted. One that runs out of steps may have up to 50 meV left. The size correction (after Kumagai and Oba) uses a static permittivity of 5.0 to 10.5 by axis.", "Only the nearest neighbours are listed, so longer bonds may be left out.", "The remaining notes are on the crystal's structure and ground state.", "The gap in r²SCAN+rVV10 is typically 20 to 30% too narrow, by our tests."], "structure": {"cell": {"a": 6.394, "c": 20.234}, "sites": [["Mg", "6c", 0, 0, 0.1678], ["P", "6c", 0, 0, 0.4451], ["Se", "18f", 0.0016, 0.3384, 0.2514]], "relaxed_in": "r²SCAN+rVV10", "starting_structure": "a measured one from the Crystallography Open Database"}, "values": {"host_band_gap_eV": 3.43, "stable_charges": [1, 0, -1], "transition_levels": [{"charges": "+1/0", "above_valence_band_eV": 1.86, "below_conduction_band_eV": 1.58}, {"charges": "0/-1", "above_valence_band_eV": 2.18, "below_conduction_band_eV": 1.26}]}, "ground_state": {"method": "r²SCAN+rVV10", "program": "our DFT code", "energy_above_hull_meV_per_atom": 0, "magnetic_order": "none"}, "notes_on_the_results": {"notes": ["VASP then ran DD-RSH-CAM on three of the defect's structures and on the perfect cell, with the atoms held. Those are the states that were stable in r²SCAN or might become so, and the hybrid hasn't tested any other charge. The valence-band top is the perfect cell's highest level, moved by r²SCAN's step from its k-point to the true top, and the gap of 3.4 eV is DD-RSH-CAM's by our DFT code. DD-RSH-CAM's share of exact exchange falls from 100% at short range to 17% at long range, which is the inverse of the crystal's electronic permittivity, and is half way between at 0.4 Å.", "As the Fermi level rises through the gap, the defect's charge goes from +1 to 0, then −1. (+1/0) lies 1.86 eV above the valence-band top and 1.58 eV below the conduction-band bottom. (0/−1) lies 2.18 eV above the valence-band top and 1.26 eV below the conduction-band bottom.", "Counting from the valence-band top, the study from r²SCAN+rVV10's energies, in HSE06's gap of 3.0 eV, has (+1/0) at 1.55 eV; (0/−1) at 1.98 eV. That puts (+1/0) 1.45 eV and (0/−1) 1.02 eV below HSE06's conduction-band bottom.", "At a charge of +1, it has 1 P at 2.52 Å and 2 Mg at 3.02 Å, where Se had 1 P at 2.19 Å and 2 Mg at 2.74 Å. At a charge of 0, with one unpaired electron and 69% of the atoms' spin on one I and one P, it has 1 P at 2.83 Å and 2 Mg at 2.86 Å, where Se had 1 P at 2.19 Å and 2 Mg at 2.74 Å, and lies 0.4 Å off the site. At a charge of −1, it has 2 Mg at 2.76 Å and 1 P at 3.04 Å, where Se had 1 P at 2.19 Å and 2 Mg at 2.74 Å, and lies 0.7 Å off the site."]}, "run_times": {"this_property": ["Our DFT code, r²SCAN DFPT permittivity and Born charges with their ground state (10 atoms, 81 k-points, further k-points of its own for the field's response): 40 s on 16 vCPUs (AMD EPYC).", "Our DFT code, RPA@r²SCAN dielectric matrix at one q-point with its ground state (10 atoms, 4 k-points, 996 empty bands, 150 eV screening cutoff): 14 s on 16 vCPUs (AMD EPYC).", "Our DFT code, DD-RSH-CAM single point (10 atoms, 50 k-points): 41 s on 16 vCPUs (AMD EPYC).", "Our DFT code, DD-RSH-CAM's screened stand-in single point with band energies (10 atoms, 50 k-points, bands at 4 k-points): 59 s on 16 vCPUs (AMD EPYC).", "Our DFT code, r²SCAN single point, 2 runs (10 atoms): 6 s (50 k-points) and 24 s (196 k-points) on 4 vCPUs (Intel Xeon).", "Our DFT code, r²SCAN single point with band energies, 4 runs (10 atoms): from 7 s (50 k-points, bands at 45 k-points) to 22 s (50 k-points, bands at 65 k-points) on 4 vCPUs, summing to 48 s.", "Our DFT code, HSE06 single point with band energies (10 atoms, 50 k-points, bands at 4 k-points): 74 s on 16 vCPUs (AMD EPYC).", "Our DFT code, r²SCAN DFPT Γ-point phonons, permittivity and Born charges with their ground state (10 atoms, 81 k-points, further k-points of its own for the field's response): 52 s on 16 vCPUs (AMD EPYC).", "pydefect, finite-size charge corrections, 9 runs: 2 s each on 4 vCPUs (Intel Xeon), summing to 18 s.", "Its runs, timed or not, include those on the perfect crystal, and the semilocal search for the defect's structures."]}}